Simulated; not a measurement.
{"formula": "Rb2HgZnF6", "space_group": "Fm-3m", "property": "spin–orbit splittings at the band edges", "method": {"name": "r²SCAN with spin–orbit coupling", "program": "dft", "known_error": "In our tests on 11 semiconductors with no atom heavier than tellurium, r²SCAN's split-off energies were typically 5% under the measured ones (in Carrier and Wei, arXiv:cond-mat/0403409), while its gaps are usually too narrow, and its spin splittings have had only one test against measurement (Sakano et al., arXiv:1205.3005)."}, "notes": ["The bands, and so the gap, were made self-consistent with spin–orbit coupling, with no atom moved.", "The crystal has an inversion, which with time reversal keeps every level twofold, so no band's spins are split.", "The remaining notes are on the crystal's structure and ground state.", "The gap of a halide in r²SCAN is typically 25 to 35% too narrow, by our tests."], "values": {"r²SCAN_gap_without_the_coupling_eV": 2.3, "r²SCAN_gap_with_the_coupling_eV": 2.24, "valence_top_at": "Γ", "conduction_bottom_at": "Γ", "valence_spin_splitting_meV": 0, "valence_spin_splitting_coefficient_α_eV_Å": 0, "conduction_spin_splitting_meV": 0, "conduction_spin_splitting_coefficient_α_eV_Å": 0}, "structure": {"cell": {"a": 8.624}, "sites": [["Rb", "8c", 0.25, 0.25, 0.25], ["Hg", "4a", 0, 0, 0], ["Zn", "4b", 0.5, 0.5, 0.5], ["F", "24e", 0.2655, 0, 0]], "relaxed_in": "r²SCAN", "starting_structure": "a calculated one from the Alexandria database"}, "ground_state": {"method": "r²SCAN", "program": "dft", "energy_above_hull_meV_per_atom": 0, "magnetic_order": "none"}, "notes_on_the_results": {"notes": ["Without the coupling, neither edge is a threefold level that lies clear of the other bands, so no split-off energy is given."]}, "run_times": {"this_property": ["r²SCAN+SOC single point with band energies (10 atoms, 4×4×4 k-mesh, with a search for the band edges over many further k-points): 7 s on 16 vCPUs (Intel Xeon)."]}}